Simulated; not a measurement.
{"material": "amorphous Ba₀.₈Al₀.₂O₁.₁ on 4H-SiC", "family": "amorphous insulators on GaN and silicon carbide", "design": {"channel": "4H-SiC", "host": "Ba", "guest": "Al", "share": 0.2, "nitrogen": 0}, "what": "one periodic stack of amorphous Ba₀.₈Al₀.₂O₁.₁ and 4H-SiC(0001), with two interfaces", "formula": "Al8Ba32C120H24O56Si120", "method": "Quenched from the melt with the learned potential PET-MAD, and partly relaxed in r²SCAN with the channel's inner planes held. The barriers use this stack's line-up, HSE06 edges for the channel, and dielectric-dependent PBE0 edges for the vibrating glass. The channel is two mirrored halves, whose backs are capped with hydrogen and face each other across a gap.", "check_against_measurements": {"summary": "Barriers for holes were compared with 18 photoemission values from three groups, mostly of simple oxides on GaN. A change of insulator within one group's values was 0.63 eV off, against 1.03 eV for predicting no change, but among the metal oxides alone it was hardly better than predicting no change. Barriers for electrons failed the same check (1.6 eV off, no better than no change), and oxynitrides, the interface's own dipole and the other properties are unchecked.", "properties": {"barrier for holes": {"bar": "missed, with an error in a change of 0.63 eV, where 0.5 was allowed and predicting no change gives 1.03", "least_change_taken_as_resolved": "0.65 eV"}}, "failed": {"barrier for electrons": "an error in a change of 1.63 eV, against a bar of 0.50 and 1.60 for predicting no change"}}, "known_limit": "Against 12 measured cases on GaN and SiC, ten of this method's conduction edges were within about 0.8 eV, as often high as low. MgO's was about 3 eV too low, and that of an oxide of Al and Ti 1.5 eV too high. So a change in the barrier for electrons between insulators was no better than predicting none.", "caveats": ["By our own rule, a cell is partly crystallised if its cations' strongest Bragg peak is over half a perfect crystal's. Glassy ones have 0.15 to 0.4 of it, and some lie between.", "The hybrid's gaps of these glasses can miss those of real films by about 2 eV either way. Silica's is 9.9 eV against a measured 8.9 (Afanas'ev and Stesmans, 2000), and MgO's barriers on GaN are 2.3 eV for holes and 0.1 for electrons, against a measured 1.2 and 2.8 (Supardan and colleagues, 2019)."], "quench_ps": 13.8, "partly_crystallised": false, "strongest_bragg_peak_of_the_cations": 0.243, "barriers_ev": {"electrons": 0.554, "holes": 0.784}, "r2scan_gap_at_one_k_point_ev": 0.915, "largest_force_left_ev_angstrom": 0.025, "structure_from_learned_potential": {"lattice_angstrom": [[9.228, 5.328, 0.0], [-9.228, 5.328, 0.0], [0.0, 0.0, 51.358]], "sites_fractional": [["Si", 0.0091, 0.5035, 0.5351], ["Si", 0.1672, 0.8374, 0.5258], ["Si", 0.9986, 0.0002, 0.5367], ["Si", 0.1696, 0.336, 0.5354], ["Si", 0.3365, 0.6685, 0.5232], ["Si", 0.3303, 0.168, 0.5347], ["Si", 0.5064, 0.508, 0.5354], ["Si", 0.6659, 0.8374, 0.5353], ["Si", 0.484, 0.988, 0.5348], ["Si", 0.6619, 0.3283, 0.5362], ["Si", 0.835, 0.6626, 0.5359], ["Si", 0.8334, 0.1702, 0.5361], ["C", 0.1686, 0.6703, 0.5199], ["C", 0.332, 0.0039, 0.52], ["C", 0.1642, 0.1667, 0.5225], ["C", 0.3357, 0.5008, 0.5211], ["C", 0.5019, 0.8355, 0.5201], ["C", 0.4992, 0.3361, 0.5227], ["C", 0.6718, 0.6714, 0.5225], ["C", 0.8339, 0.0023, 0.5229], ["C", 0.6589, 0.1596, 0.5234], ["C", 0.8351, 0.4965, 0.5231], ["C", 0.9977, 0.8325, 0.5221], ["C", 0.0027, 0.3356, 0.5223], ["Si", 0.1655, 0.6664, 0.4827], ["Si", 0.3342, 0.0022, 0.4835], ["Si", 0.1653, 0.1666, 0.4855], ["Si", 0.3339, 0.4986, 0.4838], ["Si", 0.5024, 0.8353, 0.4834], ["Si", 0.5004, 0.3343, 0.4855], ["Si", 0.6681, 0.6672, 0.4855], ["Si", 0.8341, 0.001, 0.4857], ["Si", 0.6655, 0.1656, 0.4858], ["Si", 0.8325, 0.4981, 0.4857], ["Si", 0.9985, 0.8336, 0.4843], ["Si", 0.9993, 0.3325, 0.4854], ["C", 0.1667, 0.5, 0.4724], ["C", 0.3333, 0.8333, 0.4724], ["C", 0.1667, 1.0, 0.4724], ["C", 0.3333, 0.3333, 0.4724], ["C", 0.5, 0.6667, 0.4724], ["C", 0.5, 0.1667, 0.4724], ["C", 0.6667, 0.5, 0.4724], ["C", 0.8333, 0.8333, 0.4724], ["C", 0.6667, 1.0, 0.4724], ["C", 0.8333, 0.3333, 0.4724], ["C", 0.0, 0.6667, 0.4724], ["C", 0.0, 0.1667, 0.4724], ["Si", 0.1667, 0.5, 0.4355], ["Si", 0.3333, 0.8333, 0.4355], ["Si", 0.1667, 1.0, 0.4355], ["Si", 0.3333, 0.3333, 0.4355], ["Si", 0.5, 0.6667, 0.4355], ["Si", 0.5, 0.1667, 0.4355], ["Si", 0.6667, 0.5, 0.4355], ["Si", 0.8333, 0.8333, 0.4355], ["Si", 0.6667, 1.0, 0.4355], ["Si", 0.8333, 0.3333, 0.4355], ["Si", 0.0, 0.6667, 0.4355], ["Si", 0.0, 0.1667, 0.4355], ["C", 0.1667, 0.6667, 0.4233], ["C", 0.3333, 0.0, 0.4233], ["C", 0.1667, 0.1667, 0.4233], ["C", 0.3333, 0.5, 0.4233], ["C", 0.5, 0.8333, 0.4233], ["C", 0.5, 0.3333, 0.4233], ["C", 0.6667, 0.6667, 0.4233], ["C", 0.8333, 0.0, 0.4233], ["C", 0.6667, 0.1667, 0.4233], ["C", 0.8333, 0.5, 0.4233], ["C", 0.0, 0.8333, 0.4233], ["C", 0.0, 0.3333, 0.4233], ["Si", 0.1667, 0.6667, 0.3865], ["Si", 0.3333, 0.0, 0.3865], ["Si", 0.1667, 0.1667, 0.3865], ["Si", 0.3333, 0.5, 0.3865], ["Si", 0.5, 0.8333, 0.3865], ["Si", 0.5, 0.3333, 0.3865], ["Si", 0.6667, 0.6667, 0.3865], ["Si", 0.8333, 0.0, 0.3865], ["Si", 0.6667, 0.1667, 0.3865], ["Si", 0.8333, 0.5, 0.3865], ["Si", 0.0, 0.8333, 0.3865], ["Si", 0.0, 0.3333, 0.3865], ["C", 1.0, 0.5, 0.3744], ["C", 0.1667, 0.8333, 0.3744], ["C", 0.0, 0.0, 0.3744], ["C", 0.1667, 0.3333, 0.3744], ["C", 0.3333, 0.6667, 0.3744], ["C", 0.3333, 0.1667, 0.3744], ["C", 0.5, 0.5, 0.3744], ["C", 0.6667, 0.8333, 0.3744], ["C", 0.5, 1.0, 0.3744], ["C", 0.6667, 0.3333, 0.3744], ["C", 0.8333, 0.6667, 0.3744], ["C", 0.8333, 0.1667, 0.3744], ["Si", 1.0, 0.5, 0.3375], ["Si", 0.1667, 0.8333, 0.3375], ["Si", 0.0, 0.0, 0.3375], ["Si", 0.1667, 0.3333, 0.3375], ["Si", 0.3333, 0.6667, 0.3375], ["Si", 0.3333, 0.1667, 0.3375], ["Si", 0.5, 0.5, 0.3375], ["Si", 0.6667, 0.8333, 0.3375], ["Si", 0.5, 1.0, 0.3375], ["Si", 0.6667, 0.3333, 0.3375], ["Si", 0.8333, 0.6667, 0.3375], ["Si", 0.8333, 0.1667, 0.3375], ["C", 0.1667, 0.6667, 0.3252], ["C", 0.3333, 0.0, 0.3252], ["C", 0.1667, 0.1667, 0.3252], ["C", 0.3333, 0.5, 0.3252], ["C", 0.5, 0.8333, 0.3252], ["C", 0.5, 0.3333, 0.3252], ["C", 0.6667, 0.6667, 0.3252], ["C", 0.8333, 0.0, 0.3252], ["C", 0.6667, 0.1667, 0.3252], ["C", 0.8333, 0.5, 0.3252], ["C", 0.0, 0.8333, 0.3252], ["C", 0.0, 0.3333, 0.3252], ["H", 0.1667, 0.6667, 0.3044], ["H", 0.3333, 0.0, 0.3044], ["H", 0.1667, 0.1667, 0.3044], ["H", 0.3333, 0.5, 0.3044], ["H", 0.5, 0.8333, 0.3044], ["H", 0.5, 0.3333, 0.3044], ["H", 0.6667, 0.6667, 0.3044], ["H", 0.8333, 0.0, 0.3044], ["H", 0.6667, 0.1667, 0.3044], ["H", 0.8333, 0.5, 0.3044], ["H", 0.0, 0.8333, 0.3044], ["H", 0.0, 0.3333, 0.3044], ["Si", 0.0001, 0.502, 0.0073], ["Si", 0.1644, 0.834, 0.9976], ["Si", 0.0009, 0.0008, 0.0086], ["Si", 0.1692, 0.335, 0.9993], ["Si", 0.3364, 0.6676, 0.9982], ["Si", 0.3339, 0.1634, 0.9976], ["Si", 0.5009, 0.5021, 0.9983], ["Si", 0.6722, 0.8359, 0.999], ["Si", 0.5029, 0.999, 0.0005], ["Si", 0.6655, 0.3308, 0.9997], ["Si", 0.829, 0.6673, 0.998], ["Si", 0.8334, 0.1706, 0.9996], ["C", 0.1682, 0.6694, 0.0115], ["C", 0.3322, 0.9973, 0.0113], ["C", 0.1699, 0.1681, 0.0123], ["C", 0.3335, 0.5007, 0.0117], ["C", 0.5022, 0.8323, 0.0119], ["C", 0.4991, 0.3325, 0.0111], ["C", 0.6671, 0.6676, 0.0121], ["C", 0.8356, 0.0056, 0.0127], ["C", 0.6683, 0.1674, 0.0131], ["C", 0.8319, 0.5011, 0.0119], ["C", 0.9985, 0.8316, 0.012], ["C", 0.0009, 0.3343, 0.0124], ["Si", 0.1685, 0.6683, 0.0492], ["Si", 0.3334, 0.9999, 0.0483], ["Si", 0.169, 0.1681, 0.0496], ["Si", 0.3342, 0.5008, 0.0484], ["Si", 0.5002, 0.8322, 0.0486], ["Si", 0.4995, 0.3328, 0.0482], ["Si", 0.666, 0.6664, 0.0485], ["Si", 0.8322, 0.0006, 0.0498], ["Si", 0.6664, 0.1666, 0.0492], ["Si", 0.8316, 0.4999, 0.0494], ["Si", 0.9997, 0.8322, 0.0495], ["Si", 0.0001, 0.3331, 0.0497], ["C", 0.1667, 0.5, 0.0612], ["C", 0.3333, 0.8333, 0.0612], ["C", 0.1667, 1.0, 0.0612], ["C", 0.3333, 0.3333, 0.0612], ["C", 0.5, 0.6667, 0.0612], ["C", 0.5, 0.1667, 0.0612], ["C", 0.6667, 0.5, 0.0612], ["C", 0.8333, 0.8333, 0.0612], ["C", 0.6667, 1.0, 0.0612], ["C", 0.8333, 0.3333, 0.0612], ["C", 0.0, 0.6667, 0.0612], ["C", 0.0, 0.1667, 0.0612], ["Si", 0.1667, 0.5, 0.0981], ["Si", 0.3333, 0.8333, 0.0981], ["Si", 0.1667, 1.0, 0.0981], ["Si", 0.3333, 0.3333, 0.0981], ["Si", 0.5, 0.6667, 0.0981], ["Si", 0.5, 0.1667, 0.0981], ["Si", 0.6667, 0.5, 0.0981], ["Si", 0.8333, 0.8333, 0.0981], ["Si", 0.6667, 1.0, 0.0981], ["Si", 0.8333, 0.3333, 0.0981], ["Si", 0.0, 0.6667, 0.0981], ["Si", 0.0, 0.1667, 0.0981], ["C", 0.1667, 0.6667, 0.1103], ["C", 0.3333, 0.0, 0.1103], ["C", 0.1667, 0.1667, 0.1103], ["C", 0.3333, 0.5, 0.1103], ["C", 0.5, 0.8333, 0.1103], ["C", 0.5, 0.3333, 0.1103], ["C", 0.6667, 0.6667, 0.1103], ["C", 0.8333, 0.0, 0.1103], ["C", 0.6667, 0.1667, 0.1103], ["C", 0.8333, 0.5, 0.1103], ["C", 0.0, 0.8333, 0.1103], ["C", 0.0, 0.3333, 0.1103], ["Si", 0.1667, 0.6667, 0.1471], ["Si", 0.3333, 0.0, 0.1471], ["Si", 0.1667, 0.1667, 0.1471], ["Si", 0.3333, 0.5, 0.1471], ["Si", 0.5, 0.8333, 0.1471], ["Si", 0.5, 0.3333, 0.1471], ["Si", 0.6667, 0.6667, 0.1471], ["Si", 0.8333, 0.0, 0.1471], ["Si", 0.6667, 0.1667, 0.1471], ["Si", 0.8333, 0.5, 0.1471], ["Si", 0.0, 0.8333, 0.1471], ["Si", 0.0, 0.3333, 0.1471], ["C", 1.0, 0.5, 0.1592], ["C", 0.1667, 0.8333, 0.1592], ["C", 0.0, 0.0, 0.1592], ["C", 0.1667, 0.3333, 0.1592], ["C", 0.3333, 0.6667, 0.1592], ["C", 0.3333, 0.1667, 0.1592], ["C", 0.5, 0.5, 0.1592], ["C", 0.6667, 0.8333, 0.1592], ["C", 0.5, 1.0, 0.1592], ["C", 0.6667, 0.3333, 0.1592], ["C", 0.8333, 0.6667, 0.1592], ["C", 0.8333, 0.1667, 0.1592], ["Si", 1.0, 0.5, 0.1961], ["Si", 0.1667, 0.8333, 0.1961], ["Si", 0.0, 0.0, 0.1961], ["Si", 0.1667, 0.3333, 0.1961], ["Si", 0.3333, 0.6667, 0.1961], ["Si", 0.3333, 0.1667, 0.1961], ["Si", 0.5, 0.5, 0.1961], ["Si", 0.6667, 0.8333, 0.1961], ["Si", 0.5, 1.0, 0.1961], ["Si", 0.6667, 0.3333, 0.1961], ["Si", 0.8333, 0.6667, 0.1961], ["Si", 0.8333, 0.1667, 0.1961], ["C", 0.1667, 0.6667, 0.2084], ["C", 0.3333, 0.0, 0.2084], ["C", 0.1667, 0.1667, 0.2084], ["C", 0.3333, 0.5, 0.2084], ["C", 0.5, 0.8333, 0.2084], ["C", 0.5, 0.3333, 0.2084], ["C", 0.6667, 0.6667, 0.2084], ["C", 0.8333, 0.0, 0.2084], ["C", 0.6667, 0.1667, 0.2084], ["C", 0.8333, 0.5, 0.2084], ["C", 0.0, 0.8333, 0.2084], ["C", 0.0, 0.3333, 0.2084], ["H", 0.1667, 0.6667, 0.2292], ["H", 0.3333, 0.0, 0.2292], ["H", 0.1667, 0.1667, 0.2292], ["H", 0.3333, 0.5, 0.2292], ["H", 0.5, 0.8333, 0.2292], ["H", 0.5, 0.3333, 0.2292], ["H", 0.6667, 0.6667, 0.2292], ["H", 0.8333, 0.0, 0.2292], ["H", 0.6667, 0.1667, 0.2292], ["H", 0.8333, 0.5, 0.2292], ["H", 0.0, 0.8333, 0.2292], ["H", 0.0, 0.3333, 0.2292], ["Ba", 0.1337, 0.4725, 0.9345], ["O", 0.6526, 0.3213, 0.5678], ["Al", 0.6717, 0.1667, 0.9535], ["Ba", 0.195, 0.9393, 0.597], ["Ba", 0.3617, 0.0262, 0.6716], ["O", 0.5024, 0.5087, 0.9672], ["Ba", 0.1005, 0.2148, 0.7338], ["Ba", 0.3633, 0.6765, 0.7272], ["O", 0.2393, 0.7402, 0.6926], ["Ba", 0.3449, 0.6351, 0.5856], ["O", 0.0148, 0.9759, 0.8401], ["O", 0.6109, 0.1554, 0.9225], ["Ba", 0.181, 0.95, 0.8698], ["O", 0.5076, 0.5286, 0.5666], ["Ba", 0.1195, 0.2125, 0.8071], ["O", 0.3432, 0.2776, 0.7799], ["O", 0.1311, 0.7101, 0.8372], ["Ba", 0.6154, 0.0557, 0.598], ["O", 0.8069, 0.4887, 0.6732], ["O", 0.9573, 0.3172, 0.7881], ["O", 0.216, 0.144, 0.6296], ["Ba", 0.9136, 0.068, 0.8729], ["Ba", 0.1614, 0.6585, 0.6483], ["Al", 0.226, 0.3053, 0.8919], ["O", 0.0569, 0.2399, 0.9096], ["O", 0.8301, 0.1778, 0.9678], ["O", 0.1846, 0.711, 0.9052], ["Ba", 0.9466, 0.6822, 0.9255], ["Al", 0.8879, 0.3344, 0.7575], ["O", 0.9799, 0.7665, 0.6434], ["O", 0.06, 0.5399, 0.5651], ["O", 0.1977, 0.3592, 0.5662], ["Ba", 0.1498, 0.6234, 0.7889], ["O", 0.6198, 0.0909, 0.6941], ["O", 0.2875, 0.1269, 0.7167], ["O", 0.6382, 0.8426, 0.5661], ["O", 0.0909, 0.3937, 0.6384], ["Ba", 0.3399, 0.9492, 0.932], ["O", 0.3972, 0.8053, 0.7695], ["O", 0.3705, 0.8909, 0.6292], ["O", 0.8318, 0.6644, 0.9673], ["O", 0.167, 0.3154, 0.8601], ["Ba", 0.0, 0.0013, 0.6631], ["Ba", 0.7508, 0.7673, 0.5999], ["Ba", 0.8651, 0.4725, 0.5965], ["Ba", 0.5937, 0.495, 0.7695], ["O", 0.9611, 0.8901, 0.903], ["O", 0.318, 0.152, 0.9665], ["O", 0.9054, 0.1111, 0.6971], ["Ba", 0.9159, 0.7339, 0.822], ["Ba", 0.2803, 0.0305, 0.7613], ["Al", 0.9147, 0.833, 0.7643], ["Ba", 0.4886, 0.3331, 0.9313], ["Ba", 0.5706, 0.839, 0.658], ["Ba", 0.5333, 0.7049, 0.9358], ["Ba", 0.0308, 0.196, 0.6002], ["O", 0.4234, 0.9336, 0.5641], ["O", 0.551, 0.565, 0.7227], ["O", 0.4446, 0.6228, 0.6283], ["O", 0.4955, 0.3064, 0.6676], ["O", 0.7022, 0.8594, 0.9686], ["O", 0.7903, 0.1551, 0.7431], ["O", 0.8531, 0.7662, 0.7328], ["Al", 0.8155, 0.6479, 0.6583], ["O", 0.6765, 0.2703, 0.6296], ["Ba", 0.6697, 0.9424, 0.7753], ["O", 0.5234, 0.0124, 0.9692], ["O", 0.6527, 0.8668, 0.7196], ["O", 0.8401, 0.1851, 0.5674], ["O", 0.7975, 0.0008, 0.6332], ["O", 0.8498, 0.6634, 0.5672], ["O", 0.3321, 0.6712, 0.9669], ["Ba", 0.8585, 0.253, 0.6619], ["O", 0.0341, 0.7705, 0.7745], ["O", 0.1518, 0.3175, 0.9688], ["O", 0.7608, 0.7611, 0.7856], ["Al", 0.7037, 0.7317, 0.7134], ["O", 0.6733, 0.321, 0.9682], ["Ba", 0.5648, 0.3081, 0.714], ["Ba", 0.4612, 0.3364, 0.5982], ["Al", 0.6545, 0.3838, 0.6507], ["O", 0.324, 0.1476, 0.5657], ["O", 0.0573, 0.4561, 0.7406], ["Ba", 0.2287, 0.5941, 0.865], ["O", 0.2825, 0.1778, 0.8998], ["O", 0.758, 0.7377, 0.68], ["O", 0.3451, 0.4782, 0.9065], ["O", 0.6901, 0.5427, 0.6332], ["O", 0.0133, 0.0219, 0.7676], ["O", 0.9958, 0.9847, 0.568], ["Al", 0.7391, 0.0583, 0.7131], ["Ba", 0.3229, 0.4016, 0.6554], ["O", 0.1467, 0.8244, 0.9667], ["Ba", 0.0311, 0.0667, 0.9434], ["Ba", 0.9799, 0.6222, 0.7186], ["O", 0.7737, 0.4116, 0.7537]]}, "structure_after_r2scan": {"lattice_angstrom": [[9.228, 5.328, 0.0], [-9.228, 5.328, 0.0], [0.0, 0.0, 51.358]], "sites_fractional": [["Si", 0.0079, 0.5023, 0.5347], ["Si", 0.1676, 0.8363, 0.5257], ["Si", 0.9975, 0.9984, 0.5361], ["Si", 0.1677, 0.3335, 0.5351], ["Si", 0.3358, 0.6679, 0.5244], ["Si", 0.3287, 0.1653, 0.5345], ["Si", 0.5053, 0.5056, 0.5351], ["Si", 0.6656, 0.8352, 0.535], ["Si", 0.4839, 0.987, 0.5343], ["Si", 0.6603, 0.327, 0.5357], ["Si", 0.8353, 0.6615, 0.5357], ["Si", 0.8321, 0.169, 0.5359], ["C", 0.1681, 0.6689, 0.5196], ["C", 0.3318, 0.0029, 0.5197], ["C", 0.1634, 0.1654, 0.5221], ["C", 0.3346, 0.5, 0.5212], ["C", 0.5013, 0.8337, 0.5199], ["C", 0.4978, 0.3342, 0.5224], ["C", 0.6714, 0.6697, 0.5224], ["C", 0.8329, 0.0012, 0.5227], ["C", 0.6588, 0.1592, 0.5231], ["C", 0.834, 0.4953, 0.5229], ["C", 0.998, 0.8313, 0.5218], ["C", 0.0014, 0.3341, 0.5221], ["Si", 0.1657, 0.6662, 0.4826], ["Si", 0.3339, 0.002, 0.4835], ["Si", 0.1651, 0.1664, 0.4855], ["Si", 0.3339, 0.4989, 0.484], ["Si", 0.502, 0.8345, 0.4835], ["Si", 0.5, 0.3339, 0.4856], ["Si", 0.6681, 0.6669, 0.4856], ["Si", 0.8338, 0.0008, 0.4858], ["Si", 0.6652, 0.1652, 0.4859], ["Si", 0.8323, 0.4977, 0.4858], ["Si", 0.9988, 0.8334, 0.4843], ["Si", 0.999, 0.3322, 0.4855], ["C", 0.1667, 0.5, 0.4724], ["C", 0.3333, 0.8333, 0.4724], ["C", 0.1667, 1.0, 0.4724], ["C", 0.3333, 0.3333, 0.4724], ["C", 0.5, 0.6667, 0.4724], ["C", 0.5, 0.1667, 0.4724], ["C", 0.6667, 0.5, 0.4724], ["C", 0.8333, 0.8333, 0.4724], ["C", 0.6667, 1.0, 0.4724], ["C", 0.8333, 0.3333, 0.4724], ["C", 0.0, 0.6667, 0.4724], ["C", 0.0, 0.1667, 0.4724], ["Si", 0.1667, 0.5, 0.4355], ["Si", 0.3333, 0.8333, 0.4355], ["Si", 0.1667, 1.0, 0.4355], ["Si", 0.3333, 0.3333, 0.4355], ["Si", 0.5, 0.6667, 0.4355], ["Si", 0.5, 0.1667, 0.4355], ["Si", 0.6667, 0.5, 0.4355], ["Si", 0.8333, 0.8333, 0.4355], ["Si", 0.6667, 1.0, 0.4355], ["Si", 0.8333, 0.3333, 0.4355], ["Si", 0.0, 0.6667, 0.4355], ["Si", 0.0, 0.1667, 0.4355], ["C", 0.1667, 0.6667, 0.4233], ["C", 0.3333, 0.0, 0.4233], ["C", 0.1667, 0.1667, 0.4233], ["C", 0.3333, 0.5, 0.4233], ["C", 0.5, 0.8333, 0.4233], ["C", 0.5, 0.3333, 0.4233], ["C", 0.6667, 0.6667, 0.4233], ["C", 0.8333, 0.0, 0.4233], ["C", 0.6667, 0.1667, 0.4233], ["C", 0.8333, 0.5, 0.4233], ["C", 0.0, 0.8333, 0.4233], ["C", 0.0, 0.3333, 0.4233], ["Si", 0.1667, 0.6667, 0.3865], ["Si", 0.3333, 0.0, 0.3865], ["Si", 0.1667, 0.1667, 0.3865], ["Si", 0.3333, 0.5, 0.3865], ["Si", 0.5, 0.8333, 0.3865], ["Si", 0.5, 0.3333, 0.3865], ["Si", 0.6667, 0.6667, 0.3865], ["Si", 0.8333, 0.0, 0.3865], ["Si", 0.6667, 0.1667, 0.3865], ["Si", 0.8333, 0.5, 0.3865], ["Si", 0.0, 0.8333, 0.3865], ["Si", 0.0, 0.3333, 0.3865], ["C", 1.0, 0.5, 0.3744], ["C", 0.1667, 0.8333, 0.3744], ["C", 0.0, 0.0, 0.3744], ["C", 0.1667, 0.3333, 0.3744], ["C", 0.3333, 0.6667, 0.3744], ["C", 0.3333, 0.1667, 0.3744], ["C", 0.5, 0.5, 0.3744], ["C", 0.6667, 0.8333, 0.3744], ["C", 0.5, 1.0, 0.3744], ["C", 0.6667, 0.3333, 0.3744], ["C", 0.8333, 0.6667, 0.3744], ["C", 0.8333, 0.1667, 0.3744], ["Si", 1.0, 0.5, 0.3375], ["Si", 0.1667, 0.8333, 0.3375], ["Si", 0.0, 0.0, 0.3375], ["Si", 0.1667, 0.3333, 0.3375], ["Si", 0.3333, 0.6667, 0.3375], ["Si", 0.3333, 0.1667, 0.3375], ["Si", 0.5, 0.5, 0.3375], ["Si", 0.6667, 0.8333, 0.3375], ["Si", 0.5, 1.0, 0.3375], ["Si", 0.6667, 0.3333, 0.3375], ["Si", 0.8333, 0.6667, 0.3375], ["Si", 0.8333, 0.1667, 0.3375], ["C", 0.1667, 0.6667, 0.3252], ["C", 0.3333, 0.0, 0.3252], ["C", 0.1667, 0.1667, 0.3252], ["C", 0.3333, 0.5, 0.3252], ["C", 0.5, 0.8333, 0.3252], ["C", 0.5, 0.3333, 0.3252], ["C", 0.6667, 0.6667, 0.3252], ["C", 0.8333, 0.0, 0.3252], ["C", 0.6667, 0.1667, 0.3252], ["C", 0.8333, 0.5, 0.3252], ["C", 0.0, 0.8333, 0.3252], ["C", 0.0, 0.3333, 0.3252], ["H", 0.1667, 0.6667, 0.3044], ["H", 0.3333, 0.0, 0.3044], ["H", 0.1667, 0.1667, 0.3044], ["H", 0.3333, 0.5, 0.3044], ["H", 0.5, 0.8333, 0.3044], ["H", 0.5, 0.3333, 0.3044], ["H", 0.6667, 0.6667, 0.3044], ["H", 0.8333, 0.0, 0.3044], ["H", 0.6667, 0.1667, 0.3044], ["H", 0.8333, 0.5, 0.3044], ["H", 0.0, 0.8333, 0.3044], ["H", 0.0, 0.3333, 0.3044], ["Si", 0.9995, 0.5013, 0.0072], ["Si", 0.1631, 0.8327, 0.9978], ["Si", 0.0002, 0.9999, 0.0081], ["Si", 0.1694, 0.3337, 0.9993], ["Si", 0.3353, 0.6666, 0.9982], ["Si", 0.333, 0.1621, 0.9977], ["Si", 0.5002, 0.5018, 0.9982], ["Si", 0.6715, 0.8349, 0.9987], ["Si", 0.5019, 0.9981, 0.0003], ["Si", 0.665, 0.3304, 0.9995], ["Si", 0.8282, 0.6661, 0.9983], ["Si", 0.8326, 0.1699, 0.9993], ["C", 0.1676, 0.6686, 0.0116], ["C", 0.3321, 0.9965, 0.0113], ["C", 0.1691, 0.1668, 0.0123], ["C", 0.3331, 0.5, 0.0117], ["C", 0.5017, 0.8319, 0.0117], ["C", 0.4988, 0.3322, 0.0109], ["C", 0.6662, 0.6669, 0.012], ["C", 0.8349, 0.0047, 0.0124], ["C", 0.6673, 0.1666, 0.0129], ["C", 0.8312, 0.5, 0.012], ["C", 0.9978, 0.8311, 0.0121], ["C", 0.0007, 0.3336, 0.0121], ["Si", 0.1682, 0.6679, 0.0492], ["Si", 0.3333, 0.9995, 0.0482], ["Si", 0.1687, 0.1676, 0.0495], ["Si", 0.3341, 0.5007, 0.0483], ["Si", 0.5001, 0.8319, 0.0483], ["Si", 0.4995, 0.3325, 0.048], ["Si", 0.6658, 0.6664, 0.0483], ["Si", 0.8321, 0.0005, 0.0496], ["Si", 0.6663, 0.1665, 0.049], ["Si", 0.8315, 0.4996, 0.0494], ["Si", 0.9995, 0.8324, 0.0494], ["Si", 0.0, 0.3331, 0.0495], ["C", 0.1667, 0.5, 0.0612], ["C", 0.3333, 0.8333, 0.0612], ["C", 0.1667, 1.0, 0.0612], ["C", 0.3333, 0.3333, 0.0612], ["C", 0.5, 0.6667, 0.0612], ["C", 0.5, 0.1667, 0.0612], ["C", 0.6667, 0.5, 0.0612], ["C", 0.8333, 0.8333, 0.0612], ["C", 0.6667, 1.0, 0.0612], ["C", 0.8333, 0.3333, 0.0612], ["C", 0.0, 0.6667, 0.0612], ["C", 0.0, 0.1667, 0.0612], ["Si", 0.1667, 0.5, 0.0981], ["Si", 0.3333, 0.8333, 0.0981], ["Si", 0.1667, 1.0, 0.0981], ["Si", 0.3333, 0.3333, 0.0981], ["Si", 0.5, 0.6667, 0.0981], ["Si", 0.5, 0.1667, 0.0981], ["Si", 0.6667, 0.5, 0.0981], ["Si", 0.8333, 0.8333, 0.0981], ["Si", 0.6667, 1.0, 0.0981], ["Si", 0.8333, 0.3333, 0.0981], ["Si", 0.0, 0.6667, 0.0981], ["Si", 0.0, 0.1667, 0.0981], ["C", 0.1667, 0.6667, 0.1103], ["C", 0.3333, 0.0, 0.1103], ["C", 0.1667, 0.1667, 0.1103], ["C", 0.3333, 0.5, 0.1103], ["C", 0.5, 0.8333, 0.1103], ["C", 0.5, 0.3333, 0.1103], ["C", 0.6667, 0.6667, 0.1103], ["C", 0.8333, 0.0, 0.1103], ["C", 0.6667, 0.1667, 0.1103], ["C", 0.8333, 0.5, 0.1103], ["C", 0.0, 0.8333, 0.1103], ["C", 0.0, 0.3333, 0.1103], ["Si", 0.1667, 0.6667, 0.1471], ["Si", 0.3333, 0.0, 0.1471], ["Si", 0.1667, 0.1667, 0.1471], ["Si", 0.3333, 0.5, 0.1471], ["Si", 0.5, 0.8333, 0.1471], ["Si", 0.5, 0.3333, 0.1471], ["Si", 0.6667, 0.6667, 0.1471], ["Si", 0.8333, 0.0, 0.1471], ["Si", 0.6667, 0.1667, 0.1471], ["Si", 0.8333, 0.5, 0.1471], ["Si", 0.0, 0.8333, 0.1471], ["Si", 0.0, 0.3333, 0.1471], ["C", 1.0, 0.5, 0.1592], ["C", 0.1667, 0.8333, 0.1592], ["C", 0.0, 0.0, 0.1592], ["C", 0.1667, 0.3333, 0.1592], ["C", 0.3333, 0.6667, 0.1592], ["C", 0.3333, 0.1667, 0.1592], ["C", 0.5, 0.5, 0.1592], ["C", 0.6667, 0.8333, 0.1592], ["C", 0.5, 1.0, 0.1592], ["C", 0.6667, 0.3333, 0.1592], ["C", 0.8333, 0.6667, 0.1592], ["C", 0.8333, 0.1667, 0.1592], ["Si", 1.0, 0.5, 0.1961], ["Si", 0.1667, 0.8333, 0.1961], ["Si", 0.0, 0.0, 0.1961], ["Si", 0.1667, 0.3333, 0.1961], ["Si", 0.3333, 0.6667, 0.1961], ["Si", 0.3333, 0.1667, 0.1961], ["Si", 0.5, 0.5, 0.1961], ["Si", 0.6667, 0.8333, 0.1961], ["Si", 0.5, 1.0, 0.1961], ["Si", 0.6667, 0.3333, 0.1961], ["Si", 0.8333, 0.6667, 0.1961], ["Si", 0.8333, 0.1667, 0.1961], ["C", 0.1667, 0.6667, 0.2084], ["C", 0.3333, 0.0, 0.2084], ["C", 0.1667, 0.1667, 0.2084], ["C", 0.3333, 0.5, 0.2084], ["C", 0.5, 0.8333, 0.2084], ["C", 0.5, 0.3333, 0.2084], ["C", 0.6667, 0.6667, 0.2084], ["C", 0.8333, 0.0, 0.2084], ["C", 0.6667, 0.1667, 0.2084], ["C", 0.8333, 0.5, 0.2084], ["C", 0.0, 0.8333, 0.2084], ["C", 0.0, 0.3333, 0.2084], ["H", 0.1667, 0.6667, 0.2292], ["H", 0.3333, 0.0, 0.2292], ["H", 0.1667, 0.1667, 0.2292], ["H", 0.3333, 0.5, 0.2292], ["H", 0.5, 0.8333, 0.2292], ["H", 0.5, 0.3333, 0.2292], ["H", 0.6667, 0.6667, 0.2292], ["H", 0.8333, 0.0, 0.2292], ["H", 0.6667, 0.1667, 0.2292], ["H", 0.8333, 0.5, 0.2292], ["H", 0.0, 0.8333, 0.2292], ["H", 0.0, 0.3333, 0.2292], ["Ba", 0.1196, 0.4672, 0.9369], ["O", 0.6483, 0.319, 0.5671], ["Al", 0.6692, 0.1649, 0.9534], ["Ba", 0.1868, 0.9254, 0.5962], ["Ba", 0.354, 0.9968, 0.6719], ["O", 0.4997, 0.508, 0.967], ["Ba", 0.0977, 0.1871, 0.733], ["Ba", 0.3541, 0.6451, 0.7278], ["O", 0.2391, 0.7085, 0.6915], ["Ba", 0.3415, 0.6252, 0.5861], ["O", 0.9975, 0.963, 0.8402], ["O", 0.6093, 0.1534, 0.9223], ["Ba", 0.1634, 0.9398, 0.8706], ["O", 0.5063, 0.5238, 0.5663], ["Ba", 0.1073, 0.19, 0.806], ["O", 0.3315, 0.2544, 0.7775], ["O", 0.1148, 0.6961, 0.8374], ["Ba", 0.6105, 0.0367, 0.5982], ["O", 0.7983, 0.4647, 0.6727], ["O", 0.9389, 0.2891, 0.7885], ["O", 0.2044, 0.1243, 0.6282], ["Ba", 0.9049, 0.0672, 0.8732], ["Ba", 0.1518, 0.6339, 0.6473], ["Al", 0.216, 0.2989, 0.8933], ["O", 0.0465, 0.2404, 0.9103], ["O", 0.8301, 0.1794, 0.9674], ["O", 0.1677, 0.7065, 0.9054], ["Ba", 0.9326, 0.6766, 0.9254], ["Al", 0.8808, 0.3073, 0.757], ["O", 0.9723, 0.7428, 0.6425], ["O", 0.0594, 0.5407, 0.5647], ["O", 0.1934, 0.3534, 0.566], ["Ba", 0.1349, 0.597, 0.7892], ["O", 0.6153, 0.065, 0.6929], ["O", 0.2787, 0.0929, 0.7156], ["O", 0.6378, 0.8378, 0.5658], ["O", 0.0829, 0.3724, 0.6376], ["Ba", 0.333, 0.9441, 0.9326], ["O", 0.383, 0.7854, 0.7689], ["O", 0.3614, 0.8619, 0.6275], ["O", 0.8283, 0.66, 0.9675], ["O", 0.158, 0.301, 0.861], ["Ba", 0.9918, 0.9777, 0.6622], ["Ba", 0.74, 0.7481, 0.5996], ["Ba", 0.8579, 0.4571, 0.5957], ["Ba", 0.5865, 0.4669, 0.7685], ["O", 0.945, 0.8844, 0.9031], ["O", 0.3163, 0.1481, 0.9665], ["O", 0.8997, 0.0867, 0.6963], ["Ba", 0.9025, 0.7209, 0.8217], ["Ba", 0.2687, 0.9987, 0.7612], ["Al", 0.9044, 0.8069, 0.7633], ["Ba", 0.4818, 0.3295, 0.9321], ["Ba", 0.5611, 0.8089, 0.6589], ["Ba", 0.5261, 0.7006, 0.936], ["Ba", 0.0244, 0.1827, 0.5995], ["O", 0.421, 0.9305, 0.5634], ["O", 0.5458, 0.5395, 0.7218], ["O", 0.4345, 0.5922, 0.6276], ["O", 0.4854, 0.2794, 0.6665], ["O", 0.7002, 0.8576, 0.9682], ["O", 0.7856, 0.1291, 0.7422], ["O", 0.8498, 0.7439, 0.7314], ["Al", 0.8088, 0.6248, 0.6579], ["O", 0.6731, 0.2518, 0.6288], ["Ba", 0.6602, 0.92, 0.7744], ["O", 0.5217, 0.0111, 0.9688], ["O", 0.645, 0.8408, 0.7187], ["O", 0.8363, 0.1841, 0.5672], ["O", 0.7858, 0.9761, 0.6326], ["O", 0.8522, 0.6612, 0.5669], ["O", 0.3282, 0.6697, 0.9669], ["Ba", 0.8497, 0.2287, 0.6614], ["O", 0.0201, 0.7411, 0.7739], ["O", 0.1539, 0.3151, 0.9686], ["O", 0.7473, 0.7348, 0.7838], ["Al", 0.6976, 0.7072, 0.7128], ["O", 0.6728, 0.3202, 0.9679], ["Ba", 0.5578, 0.28, 0.7132], ["Ba", 0.4535, 0.3277, 0.5981], ["Al", 0.6461, 0.3606, 0.6501], ["O", 0.3192, 0.1409, 0.5653], ["O", 0.0544, 0.429, 0.7412], ["Ba", 0.1961, 0.5721, 0.8668], ["O", 0.2673, 0.1683, 0.9021], ["O", 0.7499, 0.7147, 0.6792], ["O", 0.3365, 0.4739, 0.9067], ["O", 0.6838, 0.5206, 0.6327], ["O", 0.0051, 0.995, 0.7674], ["O", 0.993, 0.9797, 0.5672], ["Al", 0.7335, 0.0324, 0.7124], ["Ba", 0.31, 0.3754, 0.6561], ["O", 0.1427, 0.8209, 0.9668], ["Ba", 0.0287, 0.0639, 0.9435], ["Ba", 0.9731, 0.5934, 0.7189], ["O", 0.7691, 0.3857, 0.7513]]}, "definitions": "The barrier for holes is the channel's valence edge less the insulator's, and that for electrons is the insulator's conduction edge less the channel's. By our own rule, the glass's valence edge passes over one filled level for every 20 anions, which in oxides usually puts it 0.2 to 0.7 eV under the highest, and with nitrogen can put it further. Its conduction edge passes over up to as many empty levels that are spread over fewer than ten atoms.", "run_times": ["r²SCAN and HSE06 on the channel's crystal (8 atoms): 8 s on 16 vCPUs (Intel Xeon).", "melt, quench and vibrations of the glass with PET-MAD, 6 runs (105 atoms): 2,397 to 2,538 s each on 4 vCPUs (AMD EPYC).", "r²SCAN relaxation of the glass in the DFT code, 6 runs (105 atoms): 205 to 1,038 s each on 16 vCPUs (AMD EPYC, Intel Xeon).", "levels of the glass in the DFT code, once with HSE06 and twice with dielectric-dependent PBE0, 6 runs (105 atoms): 529 to 970 s each on 16 vCPUs (AMD EPYC, Intel Xeon).", "melt and quench of the insulator on the channel with PET-MAD, 10 runs (264 atoms): 744 to 1,580 s each on 16 vCPUs (AMD EPYC, Intel Xeon).", "r²SCAN relaxation of the stack in the DFT code, 10 runs (360 atoms): 208 to 429 s each on 16 vCPUs (AMD EPYC, Intel Xeon)."]}